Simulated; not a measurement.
{"property": "XPS core-level shifts at a defect", "host": "bixbyite Sc₂O₃", "formula": "Sc2O3", "space_group": "Ia-3", "defect": "Mg on a site of Sc next to an interstitial H", "symbol": "Mg_Sc–H_i(0)", "charge": 0, "series": ["Core-level shifts of Mg in bixbyite Sc₂O₃", "Core-level shifts of the host's atoms around a guest on a site of Sc next to an interstitial H in bixbyite Sc₂O₃"], "method": "Every value is calculated by DFT, and not measured, in the plane-wave PAW program VASP 6.6.1. The cell has 160 sites, on a lattice from r²SCAN in our DFT code, with one mean-value k-point, a cutoff of 410 eV and the PAW files H, Mg_GW, O and Sc_sv. The start is the lowest state of this charge in an earlier search of many sites, shapes and spins, in r²SCAN and HSE06. Its relaxation is in the meta-GGA r²SCAN, as a closed shell. That state's bonds, charges and core levels are used to choose at most three atoms, within 5.5 Å of the defect. On that structure, r²SCAN, the screened hybrid HSE06 and the GGA PBEsol give each one's binding energy as the difference of two total energies (ΔSCF), without and with a whole core hole. Its electron leaves the cell, the valence electrons relax, and the atoms and the other core electrons are held. The hole has no spin, and there is no spin–orbit coupling. Such an energy holds a constant of the PAW file, so only its shift is given, from a reference in the same supercell. Our own code aligns each cell with the perfect one by its far atoms' core levels, and takes out the potential of a charged defect's images, as Kumagai and Oba's point charges (Phys. Rev. B 89, 195205) in the crystal's calculated static permittivity. Bader charges are from critic2, with the smooth valence density summed in the whole density's basins, so they can differ from all-electron ones. The warm-ups start from neutral atoms' density, which in a charged cell draws a harmless warning from VASP's mixer (BRMIX).", "definitions": "A positive shift is to a higher binding energy. It's that between two peaks of one sample, with one Fermi level, in the limit of few defects. A defect that moves the Fermi level also moves all the peaks together, which isn't counted. A charged defect's own potential is counted, with no screening by free carriers or by a nearby defect of the other sign. The initial-state part is from the Kohn–Sham core level in the ground state, and the screening part is the rest, which is negative where the electrons screen the hole better than at the reference. The final state is the one that an SCF with a closed shell reached, and there are no satellites, widths or intensities. Few atoms lie beside a dilute defect, so a shift doesn't show that its peak could be seen. A small v is a vacancy.", "lab_check": "This method missed its lab check, whose mark was a mean miss of 25%. On 36 shifts of a host's atom with one or two known bonds changed, r²SCAN's mean miss was 0.63 eV, or 56% of the measured shifts' mean size (59% in HSE06 and 52% in PBEsol). Of the 34 that were measured at 0.3 eV or more, it gave 33 the right sign and 1 almost no shift, but it gave the smaller shift of Si–H in silicon the wrong sign. All are lines of O, C, Si, Ge or As, so no metal's line was checked, and none was measured at a lone defect in a bulk crystal. They are of the same bond at a surface, at an interface or in a film, where its strain, screening and charge differ. Our shift was too large in 13 of the 14 where our defect was charged (mostly O–H), and too small in 15 of the 22 where it was neutral. On 6 shifts between two forms of a guest, mostly in heavily doped or implanted samples, r²SCAN's mean miss was 2.55 eV (89%), with every sign right. Most of that miss is from two shifts in SiO₂ between forms of opposite charge, which it made about 2.5 times too large.", "known_error": "In our tests in r²SCAN, a cell about twice as large moved 35 shifts at 16 charged defects by a mean 0.02 eV (1.5% of their mean size) and at most 0.08, and 12 shifts at 6 neutral ones by a mean 0.04 eV (6%) and at most 0.15, at a deep defect in silicon. A cutoff of 600 eV with harder PAW files for the light elements moved 20 shifts by a mean 0.01 eV (0.7%). Like atoms' core levels in the perfect cells differ by up to 0.04 eV, and mostly by under 0.01, so a shift of under 0.1 eV means little. Searching 61 defects again, with three times the random moves, found a lower state at 7 of their 183 stable charges (4%).", "notes": ["H has no core level.", "In our test on one pair of gas molecules, the frozen core of this PAW file for Mg made the Mg 2p shift 13% larger than all-electron ΔSCF's in PySCF."], "lines": [{"line": "Mg 2p", "atom": "Mg2", "which": "the defect's own Mg", "neighbours_in_r²SCAN": "1 H at 2.02 Å and 6 O at 2.05 to 2.19 Å", "Bader_charge_in_r²SCAN_e": 1.69, "against": "the line of Mg_Sc(-1) in the same crystal", "shift_eV": {"r²SCAN": 0.4, "HSE06": 0.43, "PBEsol": 0.36}, "agreement_between_methods": "The three methods agree on the sign. They span 0.07 eV, or 18% of their mean size.", "parts_in_r²SCAN_eV": {"initial_state": 0.42, "screening": -0.02}, "alignment_and_images_included_in_r²SCAN_eV": 0.21, "reference_sites_in_r²SCAN": [{"neighbours": "6 O at 2.13 Å", "Bader_charge_e": 1.69}]}, {"line": "O 1s", "atom": "O3", "which": "an O that is bonded to H, and is on or near a site of its own, 1.0 Å from the nearest part of the defect", "neighbours_in_r²SCAN": "1 H at 1.02 Å, 1 Mg at 2.19 Å, 3 Sc at 2.21 to 2.36 Å and 1 O at 2.55 Å", "Bader_charge_in_r²SCAN_e": -1.46, "against": "the line of O in the perfect crystal", "shift_eV": {"r²SCAN": 1.75, "HSE06": 1.76, "PBEsol": 1.59}, "agreement_between_methods": "The three methods agree on the sign. They span 0.17 eV, or 10% of their mean size.", "parts_in_r²SCAN_eV": {"initial_state": 1.08, "screening": 0.67}, "alignment_and_images_included_in_r²SCAN_eV": -0.02, "reference_sites_in_r²SCAN": [{"neighbours": "4 Sc at 2.08 to 2.16 Å", "Bader_charge_e": -1.38}]}, {"line": "O 1s", "atom": "O6", "which": "of the O at and around the defect, the one with the largest negative initial-state shift, which is on or near a site of its own, 2.1 Å from the nearest part of the defect", "neighbours_in_r²SCAN": "3 Sc at 2.05 to 2.13 Å and 1 Mg at 2.09 Å", "Bader_charge_in_r²SCAN_e": -1.41, "against": "the line of O in the perfect crystal", "shift_eV": {"r²SCAN": -0.27, "HSE06": -0.3, "PBEsol": -0.26}, "agreement_between_methods": "The three methods agree on the sign. They span 0.04 eV, or 14% of their mean size.", "parts_in_r²SCAN_eV": {"initial_state": -0.36, "screening": 0.09}, "alignment_and_images_included_in_r²SCAN_eV": -0.02, "reference_sites_in_r²SCAN": [{"neighbours": "4 Sc at 2.08 to 2.16 Å", "Bader_charge_e": -1.38}]}], "structure_in_r²SCAN": {"shape": "One H lies between the sites, with 1 O at 1.02 Å. One Mg lies on a 6-fold site of Sc, with 1 H at 2.02 Å and 6 O at 2.05 to 2.19 Å. Those two atoms are 2.02 Å apart. The site of Sc that holds Mg is of kind 2 of 2, which has 6 O at 2.08 to 2.16 Å in the perfect crystal.", "largest_force_eV_per_Å": 0.02, "triplet_above_the_closed_shell_at_this_structure_and_k_point_eV": 4.65, "nearest_and_most_shifted_atoms": {"columns": "atom, x, y and z (Å from the defect's middle), Bader charge (e), and initial-state shift (eV; Mg 2p, O 1s and Sc 2p) from its own site in the perfect crystal, or for one of the defect's own atoms from its reference", "rows": ["H1 0.097 -0.109 1.001 +0.65 –", "Mg2 -0.097 0.109 -1.001 +1.69 +0.42", "O3 0.759 -0.846 0.776 -1.46 +1.08", "O4 -0.939 1.056 0.719 -1.43 +0.02", "O5 -1.470 1.254 -2.010 -1.42 -0.27", "O6 1.235 1.625 -1.552 -1.41 -0.36", "O7 1.321 -1.090 -1.965 -1.42 -0.20", "O8 -1.375 -1.463 -1.548 -1.41 -0.34", "Sc9 -0.081 -2.444 2.067 +2.07 +0.08", "Sc10 2.448 -0.255 2.066 +2.07 +0.08", "O11 1.325 1.238 2.950 -1.38 +0.06", "O12 -1.450 -1.104 2.948 -1.38 +0.06", "Sc13 -0.067 2.533 2.002 +2.08 +0.00", "Sc14 -2.524 0.418 2.003 +2.07 +0.01", "O15 1.231 -1.448 3.406 -1.39 +0.03", "Sc16 -0.062 2.522 -2.910 +2.08 -0.17", "Sc17 -2.517 -0.282 -2.906 +2.07 -0.12", "Sc18 2.036 -2.367 -0.504 +2.07 +0.21"]}, "references": {"Mg_Sc(-1)": "One Mg lies on a 6-fold site of Sc, with 6 O at 2.13 Å. The site of Sc that holds Mg is of kind 1 of 2, which has 6 O at 2.12 Å in the perfect crystal."}, "primitive_cell_Å": ["4.9169 4.9169 4.9169", "4.9169 -4.9169 -4.9169", "-4.9169 4.9169 -4.9169"], "supercell_matrix": [[1, 2, 1], [-2, -1, -1], [-1, 0, 1]], "nearest_image_Å": 13.9}, "run_times": ["r²SCAN relaxation in VASP, with core levels and a triplet's single point, 2 runs (160 to 161 atoms): 729 to 2,283 s each on 16 vCPUs (AMD EPYC, Intel Xeon).", "r²SCAN relaxation of the perfect cell in VASP, with core levels (160 atoms): 527 s on 16 vCPUs (AMD EPYC).", "r²SCAN single point in VASP, and its Bader charges in critic2, 3 runs (160 to 161 atoms): 210 to 310 s each on 16 vCPUs (AMD EPYC).", "r²SCAN single points without a core hole and with each, in VASP, from a semilocal warm-up, 3 runs (160 to 161 atoms): 602 to 1,650 s each on 16 vCPUs (AMD EPYC).", "HSE06 single point without a core hole, in VASP, from a semilocal warm-up, 3 runs (160 to 161 atoms): 1,832 to 2,278 s each on 16 vCPUs (AMD EPYC, Intel Xeon).", "HSE06 single point with a core hole, in VASP, from a semilocal warm-up, 5 runs (160 to 161 atoms): 1,602 to 2,905 s each on 16 vCPUs (AMD EPYC, Intel Xeon).", "PBEsol single points without a core hole and with each, in VASP, from a semilocal warm-up, 3 runs (160 to 161 atoms): 297 to 632 s each on 16 vCPUs (AMD EPYC, Intel Xeon).", "PBEsol single point without a core hole, in VASP, from a semilocal warm-up (160 atoms): 157 s on 16 vCPUs (AMD EPYC)."]}